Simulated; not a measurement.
{"formula": "TeSO5", "space_group": "P-1", "property": "electric field gradients and quadrupole couplings", "method": {"name": "r²SCAN+rVV10", "program": "dft", "known_error": "In our tests on 74 crystals, 83 quadrupole couplings of various elements lay typically 10% from the measured ones, and within 25% four times in five, though small ones can be far off."}, "notes": ["The gradients are for atoms at rest. Vzz is the tensor's principal value of largest size. A coupling is the size of eQVzz/h, for the isotope's tabulated quadrupole moment Q (Stone, IAEA, INDC(NDS)-0833, 2021). A site's number counts its element's sites in the structure's order.", "Spin–orbit coupling is left out, which can move the gradients at and beside Te. In our tests it moved some heavy elements' by next to nothing, and Bi's in Bi₂Se₃ by over half.", "The remaining notes are on the crystal's structure and ground state.", "The gap in r²SCAN+rVV10 is typically 20 to 30% too narrow, by our tests.", "With spin–orbit coupling a gap in r²SCAN+rVV10 is usually too narrow, so it needn't be nearer the real one than the gap without."], "caution": "Some of these results are doubtful; see the notes after them.", "structure": {"cell": {"a": 8.175, "b": 8.328, "c": 11.792, "alpha": 82.29, "beta": 71.02, "gamma": 81.25}, "sites": [["Te", "2i", 0.0517, 0.2233, 0.2242], ["Te", "2i", 0.0714, 0.8195, 0.1577], ["Te", "2i", 0.4039, 0.2533, 0.3458], ["Te", "2i", 0.432, 0.6904, 0.2626], ["S", "2i", 0.1869, 0.3448, 0.601], ["S", "2i", 0.2234, 0.8304, 0.5237], ["S", "2i", 0.2468, 0.388, 0.9565], ["S", "2i", 0.3086, 0.8962, 0.8799], ["O", "2i", 0.0293, 0.8615, 0.5887], ["O", "2i", 0.0819, 0.4855, 0.6545], ["O", "2i", 0.1108, 0.1891, 0.6717], ["O", "2i", 0.1245, 0.9221, 0.8781], ["O", "2i", 0.1404, -0.0041, 0.2154], ["O", "2i", 0.1725, 0.3393, 0.4757], ["O", "2i", 0.1711, 0.5264, 0.0252], ["O", "2i", 0.1991, 0.2313, 0.0376], ["O", "2i", 0.2009, 0.3832, 0.8478], ["O", "2i", 0.2284, 0.6719, 0.2202], ["O", "2i", 0.2584, 0.2749, 0.2438], ["O", "2i", 0.2416, 0.7012, 0.4412], ["O", "2i", 0.2906, 0.9751, 0.4521], ["O", "2i", 0.3039, 0.878, 0.0086], ["O", "2i", 0.3024, 0.7689, 0.6184], ["O", "2i", 0.3727, 0.3242, 0.5869], ["O", "2i", 0.3914, 0.7377, 0.8286], ["O", "2i", 0.4084, 0.0259, 0.8118], ["O", "2i", 0.446, 0.3749, 0.9169], ["O", "2i", 0.4546, 0.4713, 0.3197]], "relaxed_in": "r²SCAN+rVV10", "starting_structure": "a calculated one from the Materials Project"}, "values": {"sites": {"Te1": {"Vzz_1e21_V_per_m2": -41.5, "asymmetry": 0.14}, "Te2": {"Vzz_1e21_V_per_m2": -45.9, "asymmetry": 0.07}, "Te3": {"Vzz_1e21_V_per_m2": -37.4, "asymmetry": 0.04}, "Te4": {"Vzz_1e21_V_per_m2": -40.4, "asymmetry": 0.11}, "S1": {"Vzz_1e21_V_per_m2": -4.93, "asymmetry": 0.57, "isotope": "33S", "quadrupole_coupling_size_MHz": 8.27, "highest_NQR_line_MHz": 4.36}, "S2": {"Vzz_1e21_V_per_m2": -3.01, "asymmetry": 0.62, "isotope": "33S", "quadrupole_coupling_size_MHz": 5.05, "highest_NQR_line_MHz": 2.68}, "S3": {"Vzz_1e21_V_per_m2": -4.71, "asymmetry": 0.54, "isotope": "33S", "quadrupole_coupling_size_MHz": 7.91, "highest_NQR_line_MHz": 4.14}, "S4": {"Vzz_1e21_V_per_m2": -2.56, "asymmetry": 0.22, "isotope": "33S", "quadrupole_coupling_size_MHz": 4.29, "highest_NQR_line_MHz": 2.16}, "O1": {"Vzz_1e21_V_per_m2": 14.1, "asymmetry": 0.51, "Vzz_axis": "at 17° to its shortest bond (to S)", "isotope": "17O", "quadrupole_coupling_size_MHz": 8.72, "highest_NQR_line_MHz": 2.5}, "O2": {"Vzz_1e21_V_per_m2": 13.1, "asymmetry": 0.04, "Vzz_axis": "towards a neighbouring S", "isotope": "17O", "quadrupole_coupling_size_MHz": 8.11, "highest_NQR_line_MHz": 2.43}, "O3": {"Vzz_1e21_V_per_m2": 14.9, "asymmetry": 0.52, "Vzz_axis": "at 15° to its shortest bond (to S)", "isotope": "17O", "quadrupole_coupling_size_MHz": 9.21, "highest_NQR_line_MHz": 2.64}, "O4": {"Vzz_1e21_V_per_m2": 13.5, "asymmetry": 0.22, "Vzz_axis": "towards a neighbouring S", "isotope": "17O", "quadrupole_coupling_size_MHz": 8.35, "highest_NQR_line_MHz": 2.48}, "O5": {"Vzz_1e21_V_per_m2": 14.5, "asymmetry": 0.83, "Vzz_axis": "at 23° to its shortest bond (to Te)", "isotope": "17O", "quadrupole_coupling_size_MHz": 8.95, "highest_NQR_line_MHz": 2.44}, "O6": {"Vzz_1e21_V_per_m2": 14.1, "asymmetry": 0.58, "Vzz_axis": "at 17° to its shortest bond (to S)", "isotope": "17O", "quadrupole_coupling_size_MHz": 8.73, "highest_NQR_line_MHz": 2.48}, "O7": {"Vzz_1e21_V_per_m2": 12.9, "asymmetry": 0.03, "Vzz_axis": "towards a neighbouring S", "isotope": "17O", "quadrupole_coupling_size_MHz": 8.01, "highest_NQR_line_MHz": 2.4}, "O8": {"Vzz_1e21_V_per_m2": 14.5, "asymmetry": 0.41, "Vzz_axis": "at 14° to its shortest bond (to S)", "isotope": "17O", "quadrupole_coupling_size_MHz": 8.95, "highest_NQR_line_MHz": 2.6}, "O9": {"Vzz_1e21_V_per_m2": 12.5, "asymmetry": 0.03, "Vzz_axis": "towards a neighbouring S", "isotope": "17O", "quadrupole_coupling_size_MHz": 7.74, "highest_NQR_line_MHz": 2.32}, "O10": {"Vzz_1e21_V_per_m2": 14.6, "asymmetry": 0.62, "Vzz_axis": "at 24° to its shortest bond (to Te)", "isotope": "17O", "quadrupole_coupling_size_MHz": 9.06, "highest_NQR_line_MHz": 2.55}, "O11": {"Vzz_1e21_V_per_m2": 15.5, "asymmetry": 0.26, "Vzz_axis": "at 15° to its shortest bond (to Te)", "isotope": "17O", "quadrupole_coupling_size_MHz": 9.6, "highest_NQR_line_MHz": 2.84}, "O12": {"Vzz_1e21_V_per_m2": 14.1, "asymmetry": 0.39, "Vzz_axis": "at 13° to its shortest bond (to S)", "isotope": "17O", "quadrupole_coupling_size_MHz": 8.7, "highest_NQR_line_MHz": 2.54}, "O13": {"Vzz_1e21_V_per_m2": 13.4, "asymmetry": 0.12, "Vzz_axis": "towards a neighbouring S", "isotope": "17O", "quadrupole_coupling_size_MHz": 8.28, "highest_NQR_line_MHz": 2.48}, "O14": {"Vzz_1e21_V_per_m2": 13.8, "asymmetry": 0.44, "Vzz_axis": "towards a neighbouring S", "isotope": "17O", "quadrupole_coupling_size_MHz": 8.54, "highest_NQR_line_MHz": 2.47}, "O15": {"Vzz_1e21_V_per_m2": 13.1, "asymmetry": 0.14, "Vzz_axis": "towards a neighbouring S", "isotope": "17O", "quadrupole_coupling_size_MHz": 8.1, "highest_NQR_line_MHz": 2.42}, "O16": {"Vzz_1e21_V_per_m2": 13.0, "asymmetry": 0.16, "Vzz_axis": "towards a neighbouring S", "isotope": "17O", "quadrupole_coupling_size_MHz": 8.03, "highest_NQR_line_MHz": 2.4}, "O17": {"Vzz_1e21_V_per_m2": 13.5, "asymmetry": 0.49, "Vzz_axis": "at 14° to its shortest bond (to S)", "isotope": "17O", "quadrupole_coupling_size_MHz": 8.34, "highest_NQR_line_MHz": 2.4}, "O18": {"Vzz_1e21_V_per_m2": 12.6, "asymmetry": 0.05, "Vzz_axis": "towards a neighbouring S", "isotope": "17O", "quadrupole_coupling_size_MHz": 7.82, "highest_NQR_line_MHz": 2.34}, "O19": {"Vzz_1e21_V_per_m2": 13.8, "asymmetry": 0.54, "Vzz_axis": "at 18° to its shortest bond (to S)", "isotope": "17O", "quadrupole_coupling_size_MHz": 8.55, "highest_NQR_line_MHz": 2.44}, "O20": {"Vzz_1e21_V_per_m2": 17.2, "asymmetry": 0.28, "Vzz_axis": "at 13° to its shortest bond (to Te)", "isotope": "17O", "quadrupole_coupling_size_MHz": 10.6, "highest_NQR_line_MHz": 3.14}}}, "ground_state": {"method": "r²SCAN+rVV10", "program": "dft", "energy_above_hull_meV_per_atom": 0, "magnetic_order": "none"}, "notes_on_the_results": {"notes": ["By Löwdin's projections, O11's p orbital along the axis of Vzz holds 1.41 electrons, and the two across it 1.82 each on average; O20's p orbital along the axis of Vzz holds 1.40 electrons, and the two across it 1.84 each on average; O3's p orbital along the axis of Vzz holds 1.41 electrons, and the two across it 1.79 each on average. These counts move charge from anions to cations, so they compare only between sites with like neighbours, and to about 0.03 electron. They can explain a change of tens of percent in a gradient, but no smaller one.", "Where the asymmetry is near 1, Vzz's sign and axis say little.", "The remaining notes are on the crystal's structure and ground state.", "The ground state's band edges weren't searched for again with spin–orbit coupling, so its gap with that may be too wide."]}, "run_times": {"this_property": ["r²SCAN+rVV10 single point with electric field gradients (56 atoms, 72 k-points): 78 s on 16 vCPUs (AMD EPYC).", "r²SCAN+rVV10 single point (56 atoms, 72 k-points): 56 s on 16 vCPUs (AMD EPYC).", "Together these used 36 vCPU-minutes."]}}